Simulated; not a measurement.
{"formula": "Ti3SnO8", "space_group": "Immm", "property": "a calculation that gave no result", "of": {"calculation": "band gap's change with temperature"}, "method": {"name": "the non-adiabatic theory of Allen, Heine and Cardona, with r²SCAN's electrons and harmonic phonons from displaced atoms in a supercell", "program": "VASP 6.6.1, and our DFT code for the ground state and the response to a field"}, "notes": ["The remaining notes are on the crystal's structure and ground state.", "Another structure of this formula, one from Alexandria in space group P2, lies 14 meV per atom below the crystal.", "The gap in r²SCAN is typically 20 to 30% too narrow, by our tests."], "structure": {"cell": {"a": 6.032, "b": 6.565, "c": 6.568}, "sites": [["Ti", "2a", 0, 0, 0], ["Ti", "4f", 0.2513, 0.5, 0], ["Sn", "2b", 0, 0.5, 0.5], ["O", "4i", 0, 0, 0.3072], ["O", "4j", 0.5, 0, 0.3105], ["O", "8n", 0.2384, 0.1997, 0]], "relaxed_in": "r²SCAN", "starting_structure": "an ordered model of a disordered alloy, made by putting other elements into a structure from the Materials Project or the Crystallography Open Database and relaxing it with the learned potential PET-OMat"}, "ground_state": {"method": "r²SCAN", "program": "our DFT code", "energy_above_hull_meV_per_atom": 37, "magnetic_order": "none"}, "notes_on_the_results": {"notes": ["In r²SCAN it has an imaginary phonon, of 7i meV, away from Γ, so there are no harmonic vibrations to average over. So soft a mode depends on the functional and the meshes, and needn't mean that the crystal distorts. That phonon's wave vector is (0.5, 0.5, 0), in the reciprocal axes of the cell that is given."]}, "run_times": {"this_calculation": ["Our DFT code, r²SCAN single point (12 atoms, 108 k-points): 10 s on 4 vCPUs (Intel Xeon).", "Our DFT code, r²SCAN DFPT permittivity and Born charges with their ground state (12 atoms, 108 k-points, 108-point k-mesh for the density and further k-points of its own for the field's response): 10 s on 16 vCPUs (AMD EPYC).", "The learned potential PET-OMAD, relaxation, and quasi-harmonic phonons in supercells (12-atom unit cell): 2.4 min on 4 vCPUs (AMD EPYC).", "The learned potential PET-MAD, relaxation, and quasi-harmonic phonons in supercells (12-atom unit cell): 2.8 min on 4 vCPUs (AMD EPYC)."]}}